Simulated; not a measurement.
{"formula": "Cu2ZnSiSe3S", "space_group": "Cm", "property": "surface energy and band edges", "of": {"face": "(1 1 -1)", "terminations": ["Cu, with Se at 0.43 Å beneath it as cut", "Se, with Si at 0.56 Å beneath it as cut"]}, "method": {"name": "r²SCAN on a slab, with HSE06 for the band edges that are marked so", "program": "dft", "known_error": "In our tests on ten faces, ionisation energies were on average 0.4 eV off in HSE06 and 0.8 in r²SCAN, and up to 1.1 and 1.7 too low (MgO), and seven faces' affinities 0.3 and 0.4 eV off on average, and up to 0.9 and 1.2; the surface energy is untested."}, "notes": ["The cut breaks 6.0 Cu–Se (2.40 to 2.41 Å), 3.0 Si–Se (2.30 Å) and 3.0 Zn–Se (2.48 Å) bonds per nm², for the two new faces together.", "The slab's two sides differ, so its energy and stress are their means, and any pair of numbers is in the order of the terminations.", "The slab is bare and stoichiometric. A learned potential (PET-OMat) chose its cut and starting positions, from which r²SCAN relaxed it, with its middle held. A reconstruction may have been missed.", "The remaining notes are on the crystal's structure and ground state.", "r²SCAN puts Cu's and Ag's filled d levels too high, so such a compound's gap is typically 0.6 to 1.1 eV too narrow, and can close."], "caution": "Some of these results are doubtful; see the notes after them.", "values": {"mean_surface_energy_J_per_m2": 0.58, "ionisation_energy_eV": [5.4, 5.51], "electron_affinity_eV": [4.39, 4.5], "ionisation_energy_hse06_eV": [6.05, 6.03], "electron_affinity_hse06_eV": [4.27, 4.25], "mean_tensile_surface_stress_averaged_over_directions_N_per_m": 0.5, "outer_atoms_move_out_from_slab_middle_A": [{"Cu": -0.85}, {"Se": -0.03}]}, "structure": {"cell": {"a": 7.674, "b": 7.729, "c": 6.656, "beta": 124.82}, "sites": [["Cu", "4b", 0, 0.235, 0], ["Zn", "2a", 0.4854, 0, 0.4802], ["Si", "2a", 0.9984, 0, 0.4817], ["Se", "2a", 0.6321, 0, 0.2303], ["Se", "4b", 0.1197, 0.2372, 0.736], ["S", "2a", 0.1079, 0, 0.2447]], "relaxed_in": "r²SCAN", "starting_structure": "a calculated one from the Open Quantum Materials Database", "slab": {"atoms": 40, "thickness_A": 24.3, "surface_cell": {"a": 5.45, "b": 6.69, "gamma": 113.9}}}, "ground_state": {"method": "r²SCAN", "program": "dft", "energy_above_hull_meV_per_atom": 10, "magnetic_order": "none"}, "notes_on_the_results": {"notes": ["Relaxing moves Cu atoms by up to 1.0 Å, so the values are of a face that has rearranged, and may no longer end as it was cut.", "Another cut of this face gives 0.53 J/m², as the mean of its two sides."]}, "run_times": {"this_property": ["The learned potential PET-OMat, first guess at the structure, which DFT may not use (8 atoms): 20 s on 4 vCPUs (AMD EPYC).", "The learned potential PET-OMat, screening and relaxations of candidate slabs, 3 runs (at most 128 atoms): from 39 s (1 face) to 2.8 min (14 faces) on 16 vCPUs, summing to 4.6 min.", "r²SCAN single point, 22 runs: from 18 s (32 atoms, 16 k-points, cell with vacuum) to 8.7 min (80 atoms, 54 k-points, cell with vacuum) on 16 vCPUs (AMD EPYC), summing to 48 min.", "r²SCAN single point, 10 runs: from 16 s (8 atoms, 60 k-points) to 71 s (32 atoms, 16 k-points, cell with vacuum) on 4 vCPUs, summing to 6.4 min.", "r²SCAN relaxation in a fixed cell, 10 runs (cell with vacuum): from 20 s (32 atoms, 9 k-points, 5 steps) to 5.3 min (80 atoms, 12 k-points, 7 steps) on 16 vCPUs, summing to 16 min.", "r²SCAN single point with band energies, 3 runs: from 5 s (8 atoms, 45 k-points, bands at 1 k-point) to 2.4 min (32 atoms, 16 k-points, bands at 38 k-points, cell with vacuum) on 4 vCPUs (AMD EPYC), summing to 2.8 min.", "r²SCAN single point with band energies, 4 runs (cell with vacuum): from 1.7 min (40 atoms, 12 k-points, bands at 29 k-points) to 4.4 min (80 atoms, 15 k-points, bands at 17 k-points) on 16 vCPUs (AMD EPYC), summing to 13 min.", "HSE06 single point with band energies (8 atoms, 100 k-points, bands at 4 k-points): 24 s on 16 vCPUs (AMD EPYC 9R45).", "HSE06 single point, 5 runs (cell with vacuum): from 5.5 min (24 atoms, 6 k-points) to 74 min (48 atoms, 6 k-points) on 16 vCPUs (AMD EPYC), summing to 3.3 h.", "Together these used 75 vCPU-hours.", "These runs were for 5 cuts of its faces together."]}}